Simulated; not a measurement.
{"formula": "NaMg3Al6Si6O18(BO3)3(OH)4", "space_group": "R3m", "property": "Raman spectrum", "method": {"name": "harmonic modes at Γ, from force constants, Born charges and Raman tensors by perturbation theory in r²SCAN, with Placzek's formula for a powder's areas at 532 nm and 300 K, off resonance", "program": "The DFT code, with our own scripts for the modes, their symmetries and their areas", "known_error": "In our tests on 40 insulators, half of 110 measured Raman lines were met within 1.4%, and nine in ten within 7%; the line of largest area was the one that is measured strongest in 8 of 10 crystals (whose spectra we took from memory), and no efficiency was set against a measured one."}, "notes": ["Strongest means of largest area. Widths aren't calculated, and a narrow line may stand taller.", "Only a few kinds of bond are examined in naming a mode's motion, so it may also stretch others.", "Polar modes are given at their transverse frequencies, with only the Raman area that is scattered within about 15 cm⁻¹ of those. Their longitudinal and oblique waves scatter at other frequencies, and are left out of the lines, the total and the shares.", "Stability away from Γ wasn't calculated.", "The remaining notes are on the crystal's structure and ground state.", "The gap in r²SCAN is typically 20 to 30% too narrow, by our tests."], "values": {"lines_allowed_by_symmetry": 84, "strongest_line_cm-1": 3742, "strongest_line_percent_of_area": 18, "strongest_line_efficiency_1e-9_per_cm_per_sr": 12, "total_efficiency_1e-9_per_cm_per_sr": 67, "lines": [{"frequency_cm-1": 109, "symmetry": "E", "area_percent_of_strongest": 15, "kinetic_energy_and_motion": "Na 72%"}, {"frequency_cm-1": 133, "symmetry": "E", "area_percent_of_strongest": 2, "kinetic_energy_and_motion": "O 73%, Si 15%; bends Si₆O₁₈ groups"}, {"frequency_cm-1": 145, "symmetry": "A1", "area_percent_of_strongest": 3, "kinetic_energy_and_motion": "O 99%; bends Si₆O₁₈ groups"}, {"frequency_cm-1": 170, "symmetry": "E", "area_percent_of_strongest": "<1", "kinetic_energy_and_motion": "O 46%, Mg 18%"}, {"frequency_cm-1": 170, "symmetry": "A1", "area_percent_of_strongest": "<1", "kinetic_energy_and_motion": "O 38%, Na 30%, Mg 21%"}, {"frequency_cm-1": 196, "symmetry": "E", "area_percent_of_strongest": "<1", "kinetic_energy_and_motion": "O 65%"}, {"frequency_cm-1": 208, "symmetry": "E", "area_percent_of_strongest": "<1", "kinetic_energy_and_motion": "O 74%"}, {"frequency_cm-1": 211, "symmetry": "A1", "area_percent_of_strongest": 9, "kinetic_energy_and_motion": "O 69%, Al 22%"}, {"frequency_cm-1": 227, "symmetry": "A1", "area_percent_of_strongest": 39, "kinetic_energy_and_motion": "Na 39%, O 36%"}, {"frequency_cm-1": 230, "symmetry": "E", "area_percent_of_strongest": 2, "kinetic_energy_and_motion": "O 64%, Al 21%"}, {"frequency_cm-1": 233, "symmetry": "E", "area_percent_of_strongest": 3, "kinetic_energy_and_motion": "O 51%, Mg 22%"}, {"frequency_cm-1": 249, "symmetry": "E", "area_percent_of_strongest": 6, "kinetic_energy_and_motion": "O 69%, Si 15%"}, {"frequency_cm-1": 249, "symmetry": "A1", "area_percent_of_strongest": 13, "kinetic_energy_and_motion": "O 54%, Na 18%"}, {"frequency_cm-1": 275, "symmetry": "E", "area_percent_of_strongest": "<1", "kinetic_energy_and_motion": "O 65%"}, {"frequency_cm-1": 278, "symmetry": "A1", "area_percent_of_strongest": 3, "kinetic_energy_and_motion": "O 77%"}, {"frequency_cm-1": 283, "symmetry": "E", "area_percent_of_strongest": "<1", "kinetic_energy_and_motion": "O 62%, Al 22%"}, {"frequency_cm-1": 291, "symmetry": "E", "area_percent_of_strongest": "<1", "kinetic_energy_and_motion": "O 44%, Mg 29%"}, {"frequency_cm-1": 299, "symmetry": "E", "area_percent_of_strongest": 5, "kinetic_energy_and_motion": "O 61%, Al 21%"}, {"frequency_cm-1": 299, "symmetry": "A1", "area_percent_of_strongest": "<1", "kinetic_energy_and_motion": "O 70%, Al 19%; bends Si₆O₁₈ groups"}, {"frequency_cm-1": 308, "symmetry": "E", "area_percent_of_strongest": "<1", "kinetic_energy_and_motion": "O 71%, Al 18%"}, {"frequency_cm-1": 314, "symmetry": "A1", "area_percent_of_strongest": "<1", "kinetic_energy_and_motion": "O 82%; bends Si₆O₁₈ groups"}, {"frequency_cm-1": 329, "symmetry": "E", "area_percent_of_strongest": 2, "kinetic_energy_and_motion": "O 70%, Si 17%"}, {"frequency_cm-1": 334, "symmetry": "E", "area_percent_of_strongest": 5, "kinetic_energy_and_motion": "O 66%"}, {"frequency_cm-1": 338, "symmetry": "A1", "area_percent_of_strongest": 3, "kinetic_energy_and_motion": "O 82%"}, {"frequency_cm-1": 347, "symmetry": "E", "area_percent_of_strongest": 7, "kinetic_energy_and_motion": "O 80%; bends Si₆O₁₈ groups"}, {"frequency_cm-1": 353, "symmetry": "A1", "area_percent_of_strongest": 2, "kinetic_energy_and_motion": "O 57%, Mg 31%"}, {"frequency_cm-1": 354, "symmetry": "E", "area_percent_of_strongest": 3, "kinetic_energy_and_motion": "O 56%"}, {"frequency_cm-1": 366, "symmetry": "E", "area_percent_of_strongest": "<1", "kinetic_energy_and_motion": "O 59%, Al 22%"}, {"frequency_cm-1": 376, "symmetry": "A1", "area_percent_of_strongest": 49, "kinetic_energy_and_motion": "O 66%, Al 29%"}, {"frequency_cm-1": 379, "symmetry": "E", "area_percent_of_strongest": 8, "kinetic_energy_and_motion": "O 55%"}, {"frequency_cm-1": 393, "symmetry": "E", "area_percent_of_strongest": 1, "kinetic_energy_and_motion": "O 70%, Al 17%"}, {"frequency_cm-1": 402, "symmetry": "E", "area_percent_of_strongest": 4, "kinetic_energy_and_motion": "O 64%"}, {"frequency_cm-1": 402, "symmetry": "A1", "area_percent_of_strongest": 12, "kinetic_energy_and_motion": "O 57%, Al 25%"}, {"frequency_cm-1": 406, "symmetry": "E", "area_percent_of_strongest": 5, "kinetic_energy_and_motion": "O 59%"}, {"frequency_cm-1": 412, "symmetry": "A1", "area_percent_of_strongest": 3, "kinetic_energy_and_motion": "O 56%, Mg 25%, Al 16%"}, {"frequency_cm-1": 424, "symmetry": "E", "area_percent_of_strongest": 1, "kinetic_energy_and_motion": "O 62%, Al 26%; stretches Al–O"}, {"frequency_cm-1": 428, "symmetry": "E", "area_percent_of_strongest": 2, "kinetic_energy_and_motion": "O 54%"}, {"frequency_cm-1": 433, "symmetry": "A1", "area_percent_of_strongest": 1, "kinetic_energy_and_motion": "O 67%, Al 17%"}, {"frequency_cm-1": 448, "symmetry": "E", "area_percent_of_strongest": 5, "kinetic_energy_and_motion": "O 59%, H 16%"}, {"frequency_cm-1": 457, "symmetry": "A1", "area_percent_of_strongest": 2, "kinetic_energy_and_motion": "O 63%"}, {"frequency_cm-1": 457, "symmetry": "E", "area_percent_of_strongest": "<1", "kinetic_energy_and_motion": "O 60%, Al 20%"}, {"frequency_cm-1": 466, "symmetry": "E", "area_percent_of_strongest": "<1", "kinetic_energy_and_motion": "O 55%"}, {"frequency_cm-1": 471, "symmetry": "A1", "area_percent_of_strongest": "<1", "kinetic_energy_and_motion": "O 42%, Al 38%; stretches Al–O"}, {"frequency_cm-1": 476, "symmetry": "A1", "area_percent_of_strongest": 18, "kinetic_energy_and_motion": "O 76%; bends Si₆O₁₈ groups"}, {"frequency_cm-1": 488, "symmetry": "E", "area_percent_of_strongest": 4, "kinetic_energy_and_motion": "O 54%, Mg 19%, Al 16%"}, {"frequency_cm-1": 495, "symmetry": "E", "area_percent_of_strongest": 3, "kinetic_energy_and_motion": "O 69%"}, {"frequency_cm-1": 506, "symmetry": "A1", "area_percent_of_strongest": "<1", "kinetic_energy_and_motion": "O 49%, Mg 27%"}, {"frequency_cm-1": 507, "symmetry": "E", "area_percent_of_strongest": 1, "kinetic_energy_and_motion": "O 69%, Al 16%; bends Si₆O₁₈ groups"}, {"frequency_cm-1": 510, "symmetry": "E", "area_percent_of_strongest": "<1", "kinetic_energy_and_motion": "O 49%, Al 37%; stretches Al–O"}, {"frequency_cm-1": 526, "symmetry": "A1", "area_percent_of_strongest": 1, "kinetic_energy_and_motion": "O 72%"}, {"frequency_cm-1": 532, "symmetry": "E", "area_percent_of_strongest": "<1", "kinetic_energy_and_motion": "O 75%; bends Si₆O₁₈ groups"}, {"frequency_cm-1": 558, "symmetry": "E", "area_percent_of_strongest": "<1", "kinetic_energy_and_motion": "O 49%, Al 38%; stretches Al–O"}, {"frequency_cm-1": 583, "symmetry": "E", "area_percent_of_strongest": 2, "kinetic_energy_and_motion": "O 59%, Al 20%, Si 16%; bends Si₆O₁₈ groups"}, {"frequency_cm-1": 600, "symmetry": "E", "area_percent_of_strongest": "<1", "kinetic_energy_and_motion": "O 52%, Al 28%; stretches Al–O"}, {"frequency_cm-1": 623, "symmetry": "E", "area_percent_of_strongest": 2, "kinetic_energy_and_motion": "O 62%; bends Si₆O₁₈ groups"}, {"frequency_cm-1": 629, "symmetry": "A1", "area_percent_of_strongest": 4, "kinetic_energy_and_motion": "O 71%, B 21%; bends BO₃ groups"}, {"frequency_cm-1": 648, "symmetry": "E", "area_percent_of_strongest": 4, "kinetic_energy_and_motion": "O 75%; bends BO₃ groups"}, {"frequency_cm-1": 651, "symmetry": "A1", "area_percent_of_strongest": 14, "kinetic_energy_and_motion": "H 42%, O 33%, Si 18%"}, {"frequency_cm-1": 679, "symmetry": "A1", "area_percent_of_strongest": 11, "kinetic_energy_and_motion": "O 51%, Al 19%; stretches Al–O"}, {"frequency_cm-1": 685, "symmetry": "E", "area_percent_of_strongest": 5, "kinetic_energy_and_motion": "H 51%, O 25%; turns OH groups"}, {"frequency_cm-1": 704, "symmetry": "A1", "area_percent_of_strongest": 16, "kinetic_energy_and_motion": "O 52%, Si 30%"}, {"frequency_cm-1": 708, "symmetry": "E", "area_percent_of_strongest": 3, "kinetic_energy_and_motion": "O 47%, Si 28%"}, {"frequency_cm-1": 719, "symmetry": "E", "area_percent_of_strongest": 10, "kinetic_energy_and_motion": "O 43%, Si 38%"}, {"frequency_cm-1": 737, "symmetry": "E", "area_percent_of_strongest": 2, "kinetic_energy_and_motion": "O 55%, Si 20%, H 15%"}, {"frequency_cm-1": 759, "symmetry": "A1", "area_percent_of_strongest": 5, "kinetic_energy_and_motion": "O 42%, B 38%; bends BO₃ groups"}, {"frequency_cm-1": 761, "symmetry": "E", "area_percent_of_strongest": 2, "kinetic_energy_and_motion": "O 44%, B 41%; bends BO₃ groups"}, {"frequency_cm-1": 777, "symmetry": "A1", "area_percent_of_strongest": 1, "kinetic_energy_and_motion": "Si 58%, O 18%; stretches Si–O"}, {"frequency_cm-1": 948, "symmetry": "E", "area_percent_of_strongest": 2, "kinetic_energy_and_motion": "O 70%, Si 18%; stretches Si–O"}, {"frequency_cm-1": 962, "symmetry": "A1", "area_percent_of_strongest": 3, "kinetic_energy_and_motion": "O 84%; stretches B–O symmetrically"}, {"frequency_cm-1": 976, "symmetry": "E", "area_percent_of_strongest": 1, "kinetic_energy_and_motion": "O 59%, Si 26%; stretches Si–O"}, {"frequency_cm-1": 992, "symmetry": "E", "area_percent_of_strongest": 6, "kinetic_energy_and_motion": "H 59%, O 30%; turns OH groups"}, {"frequency_cm-1": 1003, "symmetry": "E", "area_percent_of_strongest": "<1", "kinetic_energy_and_motion": "O 87%"}, {"frequency_cm-1": 1029, "symmetry": "E", "area_percent_of_strongest": 3, "kinetic_energy_and_motion": "O 63%, Si 33%; stretches Si–O antisymmetrically"}, {"frequency_cm-1": 1041, "symmetry": "A1", "area_percent_of_strongest": 3, "kinetic_energy_and_motion": "O 68%, Si 31%; stretches Si–O antisymmetrically"}, {"frequency_cm-1": 1043, "symmetry": "E", "area_percent_of_strongest": 2, "kinetic_energy_and_motion": "O 69%, Si 28%; stretches Si–O antisymmetrically"}, {"frequency_cm-1": 1053, "symmetry": "E", "area_percent_of_strongest": 9, "kinetic_energy_and_motion": "O 72%, Si 22%; stretches Si–O"}, {"frequency_cm-1": 1055, "symmetry": "A1", "area_percent_of_strongest": 29, "kinetic_energy_and_motion": "O 74%, Si 25%; stretches Si–O symmetrically"}, {"frequency_cm-1": 1102, "symmetry": "E", "area_percent_of_strongest": 2, "kinetic_energy_and_motion": "O 80%, Si 19%; stretches Si–O"}, {"frequency_cm-1": 1253, "symmetry": "E", "area_percent_of_strongest": "<1", "kinetic_energy_and_motion": "B 68%, O 30%; stretches B–O antisymmetrically"}, {"frequency_cm-1": 1360, "symmetry": "E", "area_percent_of_strongest": "<1", "kinetic_energy_and_motion": "B 72%, O 27%; stretches B–O antisymmetrically"}, {"frequency_cm-1": 1412, "symmetry": "A1", "area_percent_of_strongest": 4, "kinetic_energy_and_motion": "B 69%, O 30%; stretches B–O antisymmetrically"}, {"frequency_cm-1": 3742, "symmetry": "A1", "area_percent_of_strongest": 100, "kinetic_energy_and_motion": "H 94%; stretches O–H"}, {"frequency_cm-1": 3742, "symmetry": "E", "area_percent_of_strongest": 24, "kinetic_energy_and_motion": "H 94%; stretches O–H"}, {"frequency_cm-1": 3952, "symmetry": "A1", "area_percent_of_strongest": 25, "kinetic_energy_and_motion": "H 94%; stretches O–H"}], "optical_modes_by_where_symmetry_allows_them": {"Raman and infrared": "31A1 + 53E", "neither Raman nor infrared": "22A2"}, "mean_electronic_permittivity": 2.63}, "structure": {"cell": {"a": 15.968, "c": 7.185}, "sites": [["Na", "3a", 0, 0, 0.0007], ["Mg", "9b", 0.0632, 0.9368, 0.6303], ["Al", "18c", 0.0352, 0.405, 0.3109], ["H", "3a", 0, 0, 0.3476], ["H", "9b", 0.1346, 0.8654, 0.8797], ["Si", "18c", 0.0018, 0.1923, 0.259], ["B", "9b", 0.2233, 0.7767, 0.47], ["O", "3a", 0, 0, 0.4801], ["O", "9b", 0.0925, 0.9075, 0.1688], ["O", "9b", 0.1351, 0.8649, 0.7453], ["O", "9b", 0.2405, 0.7595, 0.8562], ["O", "9b", 0.2716, 0.7284, 0.4459], ["O", "18c", 0.0093, 0.1984, 0.4809], ["O", "18c", 0.0483, 0.3811, 0.8422], ["O", "18c", 0.1228, 0.3952, 0.4809]], "relaxed_in": "r²SCAN", "starting_structure": "a calculated one from the Materials Cloud three-dimensional crystals database, as copied in the data set Massive Atomic Diversity"}, "ground_state": {"method": "r²SCAN", "program": "dft", "energy_above_hull_meV_per_atom": 0, "magnetic_order": "none"}, "notes_on_the_results": {"notes": ["A spectrum might not resolve the strongest and the line at 3741.9 cm⁻¹. As one line, they would have an efficiency of 15.2 × 10⁻⁹ per cm and steradian, but only vibrations that symmetry makes equal count as one line here.", "In the vibration at 3742 cm⁻¹, with the largest move of an atom taken as 0.1 Å, the first-order changes of length include 0.00 to +0.11 Å for O–H (0.95 to 0.97 Å long).", "For the three strongest lines, the sites with at least 15% of the kinetic energy are: H2 (94%) in the A1 line at 3742 cm⁻¹; Al (29%), O4 (27%) and O3 (22%) in the A1 line at 376 cm⁻¹; Na (39%) and O8 (16%) in the A1 line at 227 cm⁻¹. An element's sites are numbered in the structure's order."]}, "run_times": {"this_property": ["r²SCAN DFPT Γ-point phonons, permittivity and Born charges with their ground state (54 atoms, 28 k-points, further k-points of its own for the field's response): 2.5 min on 16 vCPUs (AMD EPYC).", "r²SCAN DFPT Raman tensors and χ⁽²⁾ with their ground state (54 atoms, 5 k-points, 20-point k-mesh for the density and further k-points of its own for the field's response): 4.6 min on 16 vCPUs (Intel Xeon).", "Together these used 1.9 vCPU-hours."]}}